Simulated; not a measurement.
{"formula": "MoS2", "space_group": "R3m", "property": "a dopant's or impurity's charge states, levels and formation energy", "of": {"defect": "Re on Mo's site"}, "series": ["Guests on Mo's site in MoS2 (R3m)", "Re on Mo's site in different crystals"], "results": {"r²SCAN+rVV10": {"method": {"name": "r²SCAN+rVV10 supercell at one k-point, searched from several starting structures in PBEsol, corrected for its size, and set against HSE06's band edges, with the energies of the states that are stable or nearly so from a larger supercell of 96 atoms at four k-points", "program": "VASP 6.6.1 for the supercells and the alignment of the band edges, and our DFT code for the host's permittivities, gap in HSE06 and competing phases, with our own scripts for the search, the relaxations and the size correction", "known_error": "As it's run here, against 33 measured levels of 4d and 5d metals on a site (21 in Si or Ge), this method was 0.18 eV off on average, or 14% of the gap (35% at worst), and mostly too high, where guessing mid-gap is 26% off. Any that it didn't find in the gap (5) count as at its edge. That passed our mark. The tests of the method as it's run here weren't blind: the calculation, and our rules for which values count, were refined after results on those cases had been seen, though nothing was fitted to them. Formation energies were checked only for 8 interstitial 3d metals in Si, and were 0.43 eV (16%) from measured ones on average, and mostly too low.", "formation_energies": "They are VASP's, all lowered by 0.04 eV, which is our DFT code's difference from it on single points at a charge of +1, each with its own elements. That is because VASP's PAW files here are lighter."}, "values": {"host_band_gap_in_HSE06_eV": 1.43, "stable_charges": [1, 0], "transition_levels": [{"charges": "+1/0", "above_valence_band_eV": 1.25, "below_conduction_band_eV": 0.18}], "formation_energy_with_fermi_level_at_valence_band_top_eV": {"+1": 0.89, "0": 2.13}, "formation_energy_with_fermi_level_in_mid_gap_eV": 1.6, "growth_for_these_energies": {"chemical_potentials_from_elements_at_0_K_eV": {"Re": 0.0, "Mo": 0.0}}, "unpaired_electrons": {"+1": 0, "0": 1}}, "bader_charges": {"method": "Bader's partition of r²SCAN+rVV10's density in our DFT code, on VASP's structures and spins, in units of e. They are usually much smaller than formal charges.", "by_the_cell's_charge": {"+1": {"guest": 1.06, "atom_that_it_replaces": 1.33, "nearest_neighbours": [{"element": "S", "count": 6, "mean_charge": -0.59, "in_the_perfect_crystal": -0.66}]}, "0": {"guest": 1.05, "atom_that_it_replaces": 1.33, "nearest_neighbours": [{"element": "S", "count": 6, "mean_charge": -0.62, "in_the_perfect_crystal": -0.66}]}}}, "second_code": {"method": "Our DFT code repeated the stable states in r²SCAN+rVV10 as single points on VASP's structures and spins, with its own PAW files and its own energies of the elements. It then searched each for a lower electronic state, with the spin free and the atoms held. The structures, the band edges, any change in a larger supercell and any hydrogen-like estimate are taken from the first calculation, so those aren't checked.", "levels_above_valence_band": {"(+1/0)": {"VASP_eV": 1.25, "dft_eV": 1.25, "difference_as_percent_of_the_gap": 0.2}}, "formation_energy_from_the_elements_in_mid_gap": {"VASP_eV": 1.64, "dft_eV": 1.6, "difference_as_percent": -2.3}, "search_by_charge": {"+1": "It found no state more than 0.05 eV lower.", "0": "It found no state more than 0.05 eV lower."}}}, "HSE06": {"method": {"name": "HSE06 supercell at one k-point, with the atoms relaxed from where r²SCAN+rVV10 left them after a search in PBEsol, and also from where the other hybrid did, and corrected for its size, with r²SCAN+rVV10's changes of energy in a larger supercell of 96 atoms at four k-points", "program": "Our DFT code, after the semilocal runs in VASP 6.6.1, with our own scripts for the search, the relaxations and the size correction", "known_error": "As it's run here, against 33 measured levels of 4d and 5d metals on a site (21 in Si or Ge), this method was 0.12 eV off on average, or 10% of the gap (32% at worst), and mostly too high, where guessing mid-gap is 26% off. Any that it didn't find in the gap (6) count as at its edge. That passed our mark. The tests of the method as it's run here weren't blind: the calculation, and our rules for which values count, were refined after results on those cases had been seen, though nothing was fitted to them."}, "values": {"host_band_gap_eV": 1.3, "stable_charges": [1, 0], "transition_levels": [{"charges": "+1/0", "above_valence_band_eV": 1.02, "below_conduction_band_eV": 0.28, "doubt": "One of its states may have a widely spread carrier, so it is less sure"}]}}, "DD-RSH-CAM": {"method": {"name": "DD-RSH-CAM supercell at one k-point, with the atoms relaxed from where r²SCAN+rVV10 left them after a search in PBEsol, and also from where the other hybrid did, and corrected for its size, with r²SCAN+rVV10's changes of energy in a larger supercell of 96 atoms at four k-points", "program": "Our DFT code, after the semilocal runs in VASP 6.6.1, with our own scripts for the search, the relaxations and the size correction", "known_error": "As it's run here, against 31 measured levels of 4d and 5d metals on a site (21 in Si or Ge), this method was 0.17 eV off on average, or 13% of the gap (32% at worst), and mostly too high, where guessing mid-gap is 25% off. Any that it didn't find in the gap (6) count as at its edge. That passed our mark. It gave no value for 2 more. The tests of the method as it's run here weren't blind: the calculation, and our rules for which values count, were refined after results on those cases had been seen, though nothing was fitted to them."}, "values": {"host_band_gap_eV": 1.32, "stable_charges": [1, 0], "further_charges_may_be_stable": true, "transition_levels": [{"charges": "+1/0", "above_valence_band_eV": 1.01, "below_conduction_band_eV": 0.31, "doubt": "One of its states may have a widely spread carrier, so it is less sure"}]}}}, "agreement": "The functionals r²SCAN+rVV10, HSE06 and DD-RSH-CAM agree that this defect can turn positive (a donor level), and that it is stable at a charge of +1 and 0. A level counts here however deep it is, and needn't dope the crystal. Further charges may be stable in DD-RSH-CAM. The one level that can be compared is (+1/0): r²SCAN+rVV10, HSE06 and DD-RSH-CAM put it 87%, 78% and 77% of the way up their gaps, and differ by 10% of the gap. These results aren't independent: the hybrids start from r²SCAN+rVV10's structures and spins, or from each other's, and try no other charge, and r²SCAN+rVV10 takes HSE06's band edges.", "formation_energy_from_the_elements_in_mid_gap": {"about": "The guest comes from its element at 0 K, and any atom that it replaces returns to its own, so no compound limits their chemical potentials. The Fermi level is in the middle of HSE06's gap, and each method has its own lowest charge there. The elements have r²SCAN's structures and magnetic orders in each method, but for weak moments and moves worth under 0.05 eV, and any change that r²SCAN found in a larger supercell is added in each. Unless it's noted otherwise, the r²SCAN and rev-vdW-DF2 values are VASP's, shifted by our DFT code's difference from it on single points in r²SCAN. The HSE06 value comes from the same code and supercells as its levels, with no dispersion forces. The rev-vdW-DF2 value comes from single points in VASP on r²SCAN's structures and spins, at each charge within 0.5 eV of the lowest in r²SCAN. HSE06's and rev-vdW-DF2's formation energies haven't been checked against measurements. HSE06's value rests on elemental Mo and Re, and a hybrid is poorly suited to a metal with partly filled d bands.", "r²SCAN+rVV10": {"program": "VASP, shifted towards our DFT code", "charge": 1, "energy_eV": 1.6}, "HSE06": {"program": "our DFT code", "charge": 1, "energy_eV": 1.56, "by_charge_with_fermi_level_at_valence_band_top_eV": {"+1": 0.91, "0": 1.93}}, "rev-vdW-DF2": {"program": "VASP, shifted towards our DFT code", "charge": 1, "energy_eV": 1.61}, "agreement": {"on_the_sign": "they agree", "spread_eV": 0.05, "spread_as_percent_of_the_mean_size": 3}}, "explaining_quantities": {"about": "These are for the first supercell, and the charges that came out stable, except those whose energy is only an estimate. Each functional relaxes from the last one's structure, and stops once it's predicted to gain under 8 meV more (16 in r²SCAN, after its first step), so distances may be a few hundredths of an Å off its own minimum, or still the last one's. One k-point can split bonds that should be equal, by as much as 6% for a soft centre in a narrow gap, and so a splitting of that size doesn't show a real distortion. A guest's move off its site may be false too. Orbitals are Kohn–Sham ones at the supercell's one k-point, which misses the band edges, and count from that functional's own valence-band top with no correction for the cell's charge, so they aren't transition levels. The nearest atoms needn't all be bonded.", "host_band_edges_on_r²SCAN+rVV10's_structure_with_the_mean_potentials_aligned": {"r²SCAN+rVV10": {"valence_band_top_eV": 0.0, "conduction_band_bottom_eV": 1.03}, "HSE06": {"valence_band_top_eV": -0.29, "conduction_band_bottom_eV": 1.14}}, "host_static_permittivity_in_r²SCAN_principal_values": [5.9, 14.9, 14.9], "r²SCAN+rVV10": {"moments_and_shares": "within VASP's atomic spheres", "nearest_atoms_of_the_replaced_atom_Å": {"S": [2.4, 2.4, 2.4, 2.4, 2.4, 2.4]}, "by_charge": {"+1": {"no_atom_moved_in_this_functional": true, "nearest_atoms_Å": {"S": [2.39, 2.38, 2.39, 2.39, 2.39, 2.39]}, "guest_off_its_site_Å": 0.0, "largest_move_of_a_host_atom_Å": 0.02, "the_cell's_moment_μB": 0, "highest_filled_orbital": {"eV": -0.57, "percent_on_the_guest": 2}, "lowest_empty_orbital": {"eV": 0.99, "percent_on_the_guest": 23}}, "0": {"no_atom_moved_in_this_functional": true, "nearest_atoms_Å": {"S": [2.37, 2.37, 2.39, 2.39, 2.4, 2.4]}, "guest_off_its_site_Å": 0.07, "largest_move_of_a_host_atom_Å": 0.05, "the_cell's_moment_μB": 1, "moment_on_the_guest_μB": 0.35, "highest_filled_orbital": {"eV": 0.8, "percent_on_the_guest": 26}, "lowest_empty_orbital": {"eV": 1.07, "percent_on_the_guest": 13}}}}, "HSE06": {"moments_and_shares": "Hirshfeld's and Voronoi's, in our DFT code", "nearest_atoms_of_the_replaced_atom_Å": {"S": [2.39, 2.39, 2.39, 2.39, 2.39, 2.39]}, "by_charge": {"+1": {"no_atom_moved_in_this_functional": true, "nearest_atoms_Å": {"S": [2.37, 2.37, 2.37, 2.37, 2.38, 2.38]}, "guest_off_its_site_Å": 0.0, "largest_move_of_a_host_atom_Å": 0.02, "the_cell's_moment_μB": 0, "highest_filled_orbital": {"eV": -0.64, "percent_on_the_guest": 2}, "lowest_empty_orbital": {"eV": 1.36, "percent_on_the_guest": 16}}, "0": {"nearest_atoms_Å": {"S": [2.35, 2.35, 2.38, 2.38, 2.38, 2.39]}, "guest_off_its_site_Å": 0.09, "largest_move_of_a_host_atom_Å": 0.06, "the_cell's_moment_μB": 1, "moment_on_the_guest_μB": 0.4, "highest_filled_orbital": {"eV": 0.65, "percent_on_the_guest": 23}, "lowest_empty_orbital": {"eV": 1.47, "percent_on_the_guest": 8}}}}, "DD-RSH-CAM": {"moments_and_shares": "Hirshfeld's and Voronoi's, in our DFT code", "nearest_atoms_of_the_replaced_atom_Å": {"S": [2.39, 2.39, 2.39, 2.39, 2.39, 2.39]}, "by_charge": {"+1": {"no_atom_moved_in_this_functional": true, "nearest_atoms_Å": {"S": [2.37, 2.37, 2.37, 2.37, 2.38, 2.38]}, "guest_off_its_site_Å": 0.0, "largest_move_of_a_host_atom_Å": 0.02, "the_cell's_moment_μB": 0, "highest_filled_orbital": {"eV": -0.62, "percent_on_the_guest": 2}, "lowest_empty_orbital": {"eV": 1.37, "percent_on_the_guest": 16}}, "0": {"nearest_atoms_Å": {"S": [2.35, 2.35, 2.38, 2.38, 2.39, 2.39]}, "guest_off_its_site_Å": 0.09, "largest_move_of_a_host_atom_Å": 0.06, "the_cell's_moment_μB": 1, "moment_on_the_guest_μB": 0.42, "highest_filled_orbital": {"eV": 0.64, "percent_on_the_guest": 22}, "lowest_empty_orbital": {"eV": 1.47, "percent_on_the_guest": 9}}, "-1": {"is_settled": false, "nearest_atoms_Å": {"S": [2.33, 2.33, 2.4, 2.4, 2.4, 2.4]}, "guest_off_its_site_Å": 0.23, "largest_move_of_a_host_atom_Å": 0.11, "the_cell's_moment_μB": 0, "highest_filled_orbital": {"eV": 0.56, "percent_on_the_guest": 24}, "lowest_empty_orbital": {"eV": 1.51, "percent_on_the_guest": 6}}}}}, "structure": {"host": {"relaxed_in": "r²SCAN+rVV10", "relaxed_by": "our DFT code", "cell": {"a": 3.175, "c": 18.585}, "sites": [["Mo", "3a", 0, 0, 0], ["S", "3a", 0, 0, 0.2497], ["S", "3a", 0, 0, 0.417]], "starting_structure": "a measured one from the Crystallography Open Database"}, "defect_in_r²SCAN+rVV10": {"supercell_vectors_Å": [[6.351, -3.667, -6.195], [0.0, 7.333, -6.195], [6.351, 3.667, 6.195]], "the_16_nearest_atoms_from_the_guest_by_charge_Å": {"+1": [["S", 1.57, -0.91, -1.55], ["S", 0.0, 1.82, -1.54], ["S", -1.57, -0.91, 1.55], ["S", -1.57, -0.91, -1.55], ["S", 0.0, 1.82, 1.55], ["S", 1.58, -0.91, 1.55], ["Mo", -3.17, 0.0, 0.0], ["Mo", -1.58, -2.75, 0.0], ["Mo", -1.59, 2.74, 0.0], ["Mo", 1.58, -2.75, 0.0], ["Mo", 3.17, 0.0, 0.0], ["Mo", 1.59, 2.74, 0.0], ["S", -3.18, 1.83, -1.56], ["S", 0.0, -3.67, -1.56], ["S", 3.18, 1.83, -1.56], ["S", -3.18, 1.84, 1.56]], "0": [["S", 1.53, -0.9, -1.57], ["S", 1.53, -0.9, 1.57], ["S", -0.08, 1.84, -1.53], ["S", -0.08, 1.84, 1.53], ["S", -1.64, -0.86, -1.53], ["S", -1.64, -0.86, 1.53], ["Mo", 3.1, 0.03, 0.0], ["Mo", 1.52, -2.72, 0.0], ["Mo", 1.53, 2.77, 0.0], ["Mo", -1.64, -2.71, 0.0], ["Mo", -1.69, 2.79, 0.0], ["Mo", -3.29, 0.05, 0.0], ["S", 3.11, 1.86, -1.56], ["S", 3.11, 1.86, 1.56], ["S", -0.06, -3.64, 1.56], ["S", -0.06, -3.64, -1.56]]}}}, "notes": {"on all the methods": ["Charges from +3 to −1 were calculated, in a supercell of 48 atoms whose images lie 9.6 Å apart. There, at one mean-value k-point, away from Γ, VASP relaxed 42 defect structures with PBEsol, and then, with r²SCAN+rVV10, the best at each charge that the defect held. A relaxation stops, often at its first step in the second functional, once it is predicted to gain under 4 meV more in the first or 8 meV in the second (16 after its first step), and that gain is counted. One that runs out of steps may have up to 50 meV left. The size correction (after Kumagai and Oba) uses a static permittivity of 5.9 to 14.9 by axis. That correction takes the crystal as uniform, and served for the search's comparisons of sites, structures and spins in PBEsol and r²SCAN+rVV10, and for relaxation energies. For the formation energies and levels it was then replaced, in each functional and supercell, by a like correction for a Gaussian charge in a stack of dielectric slabs, one for each layer, with 0.7 Å of vacuum between them and the same overall permittivities. That includes a dipole across the nearest gap between layers, whose size was matched to the far atoms' potentials. None of the tests against measurements used the slabs. Of the structures in PBEsol, 20 began from random distortions, at charges of +1, 0 and −1. Where PBEsol left other forms near the best there, the lowest few were relaxed in r²SCAN+rVV10 too. That stage found no clearly lower state that is counted.", "Only the nearest neighbours are listed, so longer bonds may be left out.", "Every value leaves out spin–orbit coupling, which in r²SCAN+rVV10 narrows the host's gap by 0.03 eV (3%). It is strong in the 5d shell of Re, so any level or spin that involves that shell is less sure.", "The host was relaxed with its symmetry kept. On a coarser k-mesh that both codes took, VASP's gap with the supercell's PAW files differs from our DFT code's in HSE06 by +0.014 eV (+1.0%), and in DD-RSH-CAM by +0.005 eV (+0.4%).", "DD-RSH-CAM's share of exact exchange comes from the electronic permittivity in r²SCAN, and wasn't made self-consistent. Fitted to the screening in the random-phase approximation on r²SCAN's bands, its inverse range is 1.39 Å⁻¹.", "The search can still miss a lower structure. In 91 settled defects of a random sample, twelve further random starting structures at each charge that they held lowered the least energy at some Fermi level by over 0.1 eV in 11, in r²SCAN's first supercell. The median of those falls was 0.4 eV (17% of the gap), and the largest 1.9 eV. Counting unstable charges too, 27 of 424 states fell by over 0.1 eV. This record's values include no such further random structures.", "To scale any error here, 0.1 eV is 7% of this crystal's gap in HSE06. The tests and other runs of ours that the methods' notes cite mostly used earlier builds of the programs."], "on r²SCAN+rVV10": ["Aligned by the mean electrostatic potential, HSE06's valence-band top lies 0.29 eV below r²SCAN+rVV10's, and its conduction-band bottom 0.11 eV above r²SCAN+rVV10's, whose gap is 1.03 eV with the supercell's settings. Unless it is said below, a deep level stays put while those edges move, so its depth changes by that edge's shift.", "With r²SCAN+rVV10, VASP also relaxed the states that are stable or nearly so in a larger supercell, of 96 atoms whose images lie 12.7 Å apart, and corrected them likewise. That changed their energies by +0.01 eV at +1, +0.08 eV at 0 and +0.13 eV at −1. In that cell they and the perfect crystal were last relaxed with four k-points in place of one, which by itself changed their energies by up to 0.01 eV, except that a state with a trapped or a widely spread carrier kept one, and takes that change from a state without it. The results include those changes, while the structures and the relaxation that follows a capture are the first cell's. Any other charge takes the change of the nearest one that was repeated. Counting from the valence-band top, the first cell alone gave (+1/0) at 1.18 eV.", "At a charge of 0 the electron has a wide orbital made of the band's own states, so that electron's energy is counted from the conduction-band bottom, and moves with it from r²SCAN to HSE06.", "At a charge of +1, it has 6 S at 2.39 Å, where Mo had 6 S at 2.40 Å. At a charge of 0, with one unpaired electron and 47% of the atoms' spin on one Re and one Mo, it has 6 S at 2.37 to 2.40 Å, where Mo had 6 S at 2.40 Å.", "The following capture's numbers are only for information, and aren't settled, since a carrier has a wide orbital, which so small a cell confines. At a charge of 0 the defect can capture a hole from the valence-band top, which frees 1.24 eV. The atoms then move, by 1.3 amu^½ Å in mass-weighted distance, and give 0.10 eV to phonons, so the emission peaks at 1.15 eV. By the forces that set off that motion, the phonons' mean energy is 26 meV, and so the Huang–Rhys factor is 3.8. That makes the band 0.12 eV wide at half its height in the cold, and 0.17 eV at 300 K. The two states' parabolas cross 3.3 eV up, which is the classical barrier to capture without light. Any error in HSE06's gap passes into these energies.", "Each layer's mean position in its plane was held, since in a supercell one defect can make whole layers slide, as it couldn't in a large crystal. Where Re has a partly filled d or f shell, its levels are less sure, since r²SCAN misplaces such a shell.", "With the Fermi level at the valence-band top, the formation energy is 3.69 eV at a charge of −1. By these runs that charge is never stable, and in a larger cell the defect may not keep it.", "The formation energies count from the elements at 0 K, and not from a real growth, since a compound that limits that is held out so that predictions can be checked on it. So they don't tell how readily the defect forms, and may be below zero."], "on HSE06": ["Our DFT code then relaxed the perfect cell and four of the defect's structures in HSE06, on the same lattice but without dispersion forces. The perfect cell's atoms moved by up to 0.02 Å, which gained 0.12 eV, and the defect's structures were given the same moves beforehand. The valence-band top and the gap of 1.30 eV are HSE06's by our DFT code for the crystal's own cell, whose atoms were relaxed likewise, but on a k-mesh and with its symmetry kept. That narrowed the gap by 0.13 eV.", "At each structure's end our DFT code searched for a lower electronic state, with the net spin free. The atoms were held in that search, so it can miss a state that is lower only once they have moved. For the states that count it found none more than 0.03 eV lower.", "At a charge of −1 the defect was also relaxed from the structure and spin that it has in DD-RSH-CAM, which gave the state that counts, whose gain on relaxing is from there.", "With r²SCAN+rVV10, VASP also relaxed the states that are stable or nearly so in a larger supercell, of 96 atoms whose images lie 12.7 Å apart, and corrected them likewise. That changed their energies by +0.01 eV at +1, +0.08 eV at 0 and +0.13 eV at −1. In that cell they and the perfect crystal were last relaxed with four k-points in place of one, which by itself changed their energies by up to 0.01 eV, except that a state with a trapped or a widely spread carrier kept one, and takes that change from a state without it. HSE06 wasn't run in that cell, and its energies at those charges are given the same changes. Any other charge takes the change of the nearest one that was repeated.", "As the Fermi level rises through the gap, the defect's charge goes from +1 to 0. (+1/0) lies 1.02 eV above the valence-band top and 0.28 eV below the conduction-band bottom. No negative state was found to be stable in the gap (though the crossing (0/−1) lies only 0.04 eV inside the conduction band).", "Counting from the valence-band top, the study from r²SCAN+rVV10's energies, in HSE06's gap of 1.43 eV on r²SCAN's structure, has (+1/0) at 1.24 eV.", "At a charge of +1, it has 6 S at 2.37 Å, where Mo had 6 S at 2.39 Å. At a charge of 0, with one unpaired electron and 50% of the atoms' spin on one Re and one Mo, it has 6 S at 2.35 to 2.39 Å, where Mo had 6 S at 2.39 Å.", "The defect's own relaxation in HSE06 gained 0.00 eV at +1, 0.02 eV at 0 and 0.00 eV at −1.", "The following capture's numbers are only for information, and aren't settled, since a carrier has a wide orbital, which so small a cell confines. At a charge of 0 the defect can capture a hole from the valence-band top, which frees 1.02 eV. The atoms then move, by 1.8 amu^½ Å in mass-weighted distance, and give 0.17 eV to phonons, so the emission peaks at 0.85 eV. By the forces that set off that motion, the phonons' mean energy is 27 meV, and so the Huang–Rhys factor is 6.4. That makes the band 0.16 eV wide at half its height in the cold, and 0.23 eV at 300 K. The two states' parabolas cross 1.1 eV up, which is the classical barrier to capture without light. Any error in HSE06's gap passes into these energies.", "Each layer's mean position in its plane was held, since in a supercell one defect can make whole layers slide, as it couldn't in a large crystal. Where Re has a partly filled d or f shell, its levels are less sure, since its starting structures and spins come from semilocal functionals, and a hybrid too can misplace such a shell."], "on DD-RSH-CAM": ["Our DFT code then relaxed the perfect cell and four of the defect's structures in DD-RSH-CAM, on the same lattice but without dispersion forces. The perfect cell's atoms moved by up to 0.02 Å, which gained 0.13 eV, and the defect's structures were given the same moves beforehand. The valence-band top and the gap of 1.32 eV are DD-RSH-CAM's by our DFT code for the crystal's own cell, whose atoms were relaxed likewise, but on a k-mesh and with its symmetry kept. That narrowed the gap by 0.13 eV. DD-RSH-CAM's share of exact exchange falls from 100% at short range to 8% at long range, which is the inverse of the crystal's electronic permittivity, and is half way between at 0.3 Å. Where a band edge is made of d levels whose shell isn't full, DD-RSH-CAM's gap can be far too wide: by 1 to 3 eV in the monoxides from MnO to NiO (Liu et al., 2020, J. Phys.: Condens. Matter 32, 015502). In our tests it is 0.7 eV too wide in TiO₂, whose shell is empty, and in LiCoO₂, whose cobalt has no moment, it is 6.5 eV where HSE06 gives 4.2.", "A charge of −1 isn't counted, since its last carriers may belong to the host, and stay near the defect only in so small a cell. But it may be a real state of the defect.", "At each structure's end our DFT code searched for a lower electronic state, with the net spin free. The atoms were held in that search, so it can miss a state that is lower only once they have moved. At a charge of −1 the state that counts is that search's, with opposed moments and no net spin, and lies 0.05 eV below the state with no net spin from which the search began, which is part of its gain on relaxing.", "At a charge of −1 the defect was also relaxed from the structure and spin that it has in HSE06, which gave no clearly lower state that it holds tightly.", "With r²SCAN+rVV10, VASP also relaxed the states that are stable or nearly so in a larger supercell, of 96 atoms whose images lie 12.7 Å apart, and corrected them likewise. That changed their energies by +0.01 eV at +1, +0.08 eV at 0 and +0.13 eV at −1. In that cell they and the perfect crystal were last relaxed with four k-points in place of one, which by itself changed their energies by up to 0.01 eV, except that a state with a trapped or a widely spread carrier kept one, and takes that change from a state without it. DD-RSH-CAM wasn't run in that cell, and its energies at those charges are given the same changes. Any other charge takes the change of the nearest one that was repeated.", "As the Fermi level rises through the gap, the defect's charge seems to go from +1 to 0, then −1. (+1/0) lies 1.01 eV above the valence-band top and 0.31 eV below the conduction-band bottom. (0/−1) isn't settled, and came out 1.32 eV above the valence-band top and 0.00 eV below the conduction-band bottom.", "Counting from the valence-band top, the study from r²SCAN+rVV10's energies, in HSE06's gap of 1.4 eV, has (+1/0) at 1.24 eV. That puts (+1/0) 0.18 eV below HSE06's conduction-band bottom.", "At a charge of +1, it has 6 S at 2.37 Å, where Mo had 6 S at 2.39 Å. At a charge of 0, with one unpaired electron and 51% of the atoms' spin on one Re and one Mo, it has 6 S at 2.35 to 2.39 Å, where Mo had 6 S at 2.39 Å. At a charge of −1, it has 6 S at 2.33 to 2.40 Å, where Mo had 6 S at 2.39 Å.", "The defect's own relaxation in DD-RSH-CAM gained 0.00 eV at +1, 0.02 eV at 0 and 0.09 eV at −1.", "The following capture's numbers are only for information, and aren't settled, since a carrier has a wide orbital, which so small a cell confines. At a charge of 0 the defect can capture a hole from the valence-band top, which frees 1.01 eV. The atoms then move, by 1.7 amu^½ Å in mass-weighted distance, and give 0.15 eV to phonons, so the emission peaks at 0.86 eV. By the forces that set off that motion, the phonons' mean energy is 27 meV, and so the Huang–Rhys factor is 5.8. That makes the band 0.15 eV wide at half its height in the cold, and 0.22 eV at 300 K. The two states' parabolas cross 1.2 eV up, which is the classical barrier to capture without light. Any error in DD-RSH-CAM's gap passes into these energies.", "Each layer's mean position in its plane was held, since in a supercell one defect can make whole layers slide, as it couldn't in a large crystal. Where Re has a partly filled d or f shell, its levels are less sure, since its starting structures and spins come from semilocal functionals, and a hybrid too can misplace such a shell."]}, "run_times": ["HSE06 single point, with a search for lower states, in our DFT code, 2 runs (48 atoms): 9 to 13 s each on one H100.", "HSE06 relaxation, with a search for lower states, in our DFT code, 5 runs (48 atoms): 10 to 32 s each on one H200.", "HSE06 band edges of the host in our DFT code, 2 runs (3 atoms): 6 to 12 s each on 16 vCPUs (AMD EPYC).", "HSE06 relaxation of the host's own cell in our DFT code (3 atoms): 12 s on 8 vCPUs (AMD EPYC).", "DD-RSH-CAM single point, with a search for lower states, in our DFT code, 2 runs (48 atoms): 11 to 26 s each on one H200.", "DD-RSH-CAM relaxation, with a search for lower states, in our DFT code, 3 runs (48 atoms): 13 to 35 s each on one H200.", "DD-RSH-CAM band edges of the host in our DFT code, 2 runs (3 atoms): 7 to 18 s each on 16 vCPUs (AMD EPYC).", "DD-RSH-CAM relaxation of the host's own cell in our DFT code (3 atoms): 15 s on 8 vCPUs (Intel Xeon).", "DD-RSH-CAM relaxation, with a search for lower states, in our DFT code, 2 runs (48 atoms): 44 to 52 s each on one H100.", "HSE06 single point of a reference in our DFT code, 2 runs (1 to 2 atoms): 11 to 20 s each on 8 vCPUs (AMD EPYC).", "r²SCAN+rVV10 single point, with a search for lower states, in our DFT code, 3 runs (48 atoms): 63 to 86 s each on 8 vCPUs (AMD EPYC).", "r²SCAN+rVV10 single point of a reference in our DFT code, 2 runs (1 to 2 atoms): 4 to 6 s each on 8 vCPUs (AMD EPYC)."]}